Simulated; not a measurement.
{"material": "amorphous SiO₂/largely crystalline HfO₂ with an oxide layer of 75% Al and 25% Pb", "family": "dipole layers between amorphous silica and largely crystalline hafnia", "design": {"dopant": "Pb", "codopant": "Al", "share": 75}, "added_cations_1e14_per_cm2": {"Al": 5.44, "Pb": 1.81}, "method": "Learned potentials made this structure. NEP89 quenched the two films, and PET-MAD relaxed them, and then, with every mass set to 25 u, melted the middle of the stack at 5000 K, held it at 3200 K for 4.5 ps, cooled it to 1400 K in 9 ps and then to 100 K, and relaxed it. r²SCAN at 500 eV (PAW, Γ point, dipole correction) then relaxed it for up to 12 steps, towards 0.12 eV/Å. Atoms tagged 0 stayed where the potentials put them, and those tagged 2 moved as one body. The undoped stacks' and crystalline oxides' values were calculated beforehand in the DFT code, with the same PAW files. A threshold shift is the vacuum step of a blank, which is the same stack with a layer of HfO₂, less this stack's.", "check_against_measurements": "This method missed its check: for six elements, differences between mean shifts were 0.32 V off, where 0.25 was allowed and predicting no change gives 0.44. That supports a large change's direction, and not its size. The other quantities are unchecked. Measured with Al alone, in other stacks: +40 mV for each 10¹⁴/cm² (Suarez-Segovia et al., IEEE Electron Device Letters), and +0.12 V for 0.56 nm of its oxide (Zheng et al., IEEE Transactions on Electron Devices, 2022). No measured shift was compared for Pb.", "limits": "There is no silicon channel, gate metal or fixed charge, and the layer was put at the interface by hand. The potentials have no explicit long-range electrostatics. PET-MAD's energies favour large dipoles more than r²SCAN's do, so it probably exaggerates differences between layers. The slab's free faces can set its gap. The melt's height is fixed by an assumed volume for each oxide, which the added thickness mostly repeats.", "note": "This is one small glass. Its step scatters from glass to glass by 0.6 to 1.2 V, depending on the layer, so only the mean of many is a prediction. A state's shares are as the DFT code divides it among the atoms, and another division would give other shares.", "zero_of_the_shifts": "The blank only adds HfO₂ to HfO₂, which should shift nothing, yet its vacuum step lies 0.26 ± 0.05 V from that of the stack with no layer, for an unknown cause. So the zero of these shifts is unsure by about that much, and those from the blank were mostly more negative than the measured ones. This layer's mean shift is negative from the blank and positive from the stack with no layer, so the calculation doesn't show which way it moves a threshold.", "threshold_shift_of_all_cells_V": {"mean": -0.208, "standard_error": 0.081, "cells": 128, "mean_from_the_stack_with_no_layer": 0.057}, "r2SCAN": {"vacuum_step_hafnia_less_silica_eV": -1.01, "slab_gap_eV": 4.113, "highest_filled_state_shares": {"Si": 0.0, "O": 0.9, "Hf": 0.04, "Pb": 0.06, "Al": 0.01}, "lowest_empty_state_shares": {"Si": 0.02, "O": 0.42, "Hf": 0.06, "Pb": 0.47, "Al": 0.04}, "threshold_shift_V": -0.47, "largest_force_left_eV_per_angstrom": 0.249, "dopants": {"Al": {"effective_coordination_number": 4.13, "oxygen_bond_angstrom": 1.798, "share_of_its_oxygens_on_Si": 0.18, "share_of_its_oxygens_on_Hf": 0.82}, "Pb": {"effective_coordination_number": 3.66, "oxygen_bond_angstrom": 2.436, "share_of_its_oxygens_on_Si": 0.44, "share_of_its_oxygens_on_Hf": 0.56}}, "Si_O_Si_bridges": 45, "oxygens_on_one_Si": 6, "O_O_bonds": 0}, "structure_from_the_learned_potentials": {"cell_angstrom": [10.5, 10.5, 29.0], "elements": "Si O Si O O O O O O Si O O Si O O O Si O O O Si O O O Si O O O O O Si O Si Si Si Si Si Si O O O O O Si Si O O O Si O O Si O Si Si O O Si O Si O O O O Si O O O O O Si O O Hf O O O O O O O O Hf Hf O Hf O O Hf O O O O O O O O O Hf Hf Hf Hf Hf Hf Hf O Hf O O O O O Hf Hf Hf Hf O O O Hf O O O Hf O O O Hf O O O O O Hf Hf O O O O Hf O Hf O O Pb Al O O O Al O Pb O Al O Al O O O O O Al Al", "tags": "0010100110000100011111110000010100001110001101101101011001100100011011102112212211121121212121122212121112211112112122112222112222121221121212211111111111111111111", "positions_angstrom": [[4.132, 8.754, 6.149], [2.688, 8.373, 5.447], [0.192, 10.017, 12.683], [7.721, 10.191, 6.51], [10.309, 9.96, 14.256], [3.812, 10.216, 6.757], [1.936, 1.716, 6.268], [4.017, 3.38, 10.24], [4.344, 9.108, 12.202], [5.612, 3.394, 6.861], [0.353, 2.418, 8.357], [10.269, 0.332, 6.864], [8.254, 7.881, 8.685], [9.178, 2.741, 10.533], [8.756, 3.938, 8.12], [3.432, 5.638, 8.568], [9.342, 2.672, 8.951], [1.772, 2.378, 10.773], [2.743, 7.037, 12.395], [6.346, 2.665, 11.035], [4.08, 7.667, 11.616], [6.322, 5.108, 10.32], [8.016, 2.136, 12.901], [1.328, 6.586, 10.268], [0.407, 1.832, 6.819], [3.043, 1.366, 8.537], [9.001, 9.326, 8.667], [4.945, 4.82, 6.438], [0.233, 7.231, 5.769], [0.553, 8.578, 12.007], [9.237, 6.753, 6.207], [3.63, 7.734, 10.049], [8.638, 3.799, 6.493], [2.546, 6.866, 9.192], [3.883, 5.871, 7.012], [1.753, 7.31, 6.295], [1.185, 7.084, 11.826], [6.416, 2.211, 12.592], [3.841, 0.894, 11.101], [9.83, 2.774, 5.992], [2.514, 5.866, 6.117], [5.71, 3.415, 8.465], [10.496, 2.57, 12.699], [1.508, 2.116, 12.353], [7.04, 8.724, 6.291], [5.749, 3.195, 13.666], [1.49, 0.481, 12.53], [8.46, 1.379, 8.473], [5.6, 3.688, 10.038], [9.526, 0.286, 11.798], [4.424, 7.41, 7.037], [9.209, 5.804, 13.419], [5.634, 8.903, 5.487], [6.913, 6.363, 11.16], [9.263, 1.894, 11.911], [9.16, 6.843, 7.83], [8.917, 5.226, 5.78], [3.193, 1.98, 10.078], [7.775, 7.326, 10.139], [3.354, 1.25, 6.969], [6.888, 8.104, 7.813], [0.179, 6.118, 12.682], [7.098, 3.296, 6.196], [4.581, 2.198, 6.457], [8.854, 0.055, 7.623], [2.438, 2.802, 13.464], [5.907, 0.683, 12.66], [1.863, 7.658, 7.914], [7.97, 6.019, 12.366], [5.535, 6.957, 11.807], [4.376, 0.169, 12.475], [8.114, 7.74, 5.544], [9.331, 1.602, 23.498], [5.477, 3.633, 15.619], [8.227, 5.186, 19.874], [6.522, 1.6, 23.549], [9.332, 5.104, 23.496], [8.238, 8.545, 19.752], [1.592, 3.351, 21.737], [4.087, 8.6, 23.499], [5.522, 8.794, 19.553], [2.955, 5.307, 19.851], [1.801, 8.534, 18.124], [0.126, 10.349, 23.125], [5.528, 1.737, 19.2], [4.229, 3.417, 19.353], [4.082, 1.607, 23.494], [2.496, 3.544, 18.109], [7.959, 1.601, 22.026], [5.673, 10.409, 17.539], [4.123, 6.85, 21.54], [3.077, 10.382, 17.764], [9.338, 8.602, 23.499], [7.808, 3.163, 18.249], [7.032, 5.153, 16.163], [4.079, 5.104, 23.5], [6.521, 5.1, 23.55], [4.117, 3.358, 21.54], [6.886, 4.987, 18.318], [5.376, 6.851, 23.125], [6.979, 8.783, 18.1], [2.71, 5.102, 22.024], [9.472, 3.127, 19.396], [9.704, 6.708, 19.397], [4.435, 6.935, 19.499], [6.842, 3.351, 21.736], [0.129, 6.851, 23.121], [0.251, 8.508, 19.445], [8.102, 0.029, 17.939], [8.31, 1.47, 19.985], [10.487, 2.93, 17.587], [9.368, 3.35, 21.542], [4.892, 7.164, 16.197], [1.532, 1.681, 17.987], [7.959, 5.101, 22.025], [4.383, 0.021, 19.392], [9.371, 10.35, 21.541], [1.272, 5.102, 23.547], [3.444, 7.216, 17.702], [9.55, 10.337, 19.393], [1.272, 1.6, 23.553], [6.528, 8.602, 23.551], [6.845, 10.35, 21.733], [5.371, 3.351, 23.123], [5.908, 6.857, 18.052], [4.272, 8.92, 15.665], [6.847, 6.852, 21.739], [5.379, 10.349, 23.124], [1.595, 10.352, 21.737], [4.122, 10.348, 21.542], [0.968, 6.494, 17.937], [9.372, 6.852, 21.539], [1.56, 1.14, 15.793], [2.714, 8.602, 22.025], [2.708, 1.602, 22.026], [3.002, 1.61, 19.795], [5.224, 3.904, 17.662], [1.598, 6.853, 21.731], [8.58, 6.73, 17.699], [0.122, 3.35, 23.125], [0.322, 1.464, 19.605], [7.963, 8.601, 22.026], [1.278, 8.6, 23.548], [2.979, 8.611, 19.86], [1.102, 6.403, 15.472], [4.347, 0.038, 16.319], [6.867, 8.008, 16.103], [5.464, 5.084, 19.815], [6.83, 2.159, 16.182], [2.869, 1.686, 14.715], [0.377, 10.295, 17.599], [9.048, 2.57, 15.364], [4.131, 1.875, 15.953], [0.665, 10.096, 15.773], [1.363, 8.501, 16.073], [1.648, 5.001, 18.699], [0.18, 4.86, 19.636], [9.218, 4.42, 14.182], [9.178, 6.872, 14.712], [4.425, 5.448, 15.358], [3.68, 0.398, 13.901], [7.995, 6.648, 16.0], [6.901, 1.527, 17.903]]}, "structure_after_r2SCAN": {"cell_angstrom": [10.5, 10.5, 29.0], "elements": "Si O Si O O O O O O Si O O Si O O O Si O O O Si O O O Si O O O O O Si O Si Si Si Si Si Si O O O O O Si Si O O O Si O O Si O Si Si O O Si O Si O O O O Si O O O O O Si O O Hf O O O O O O O O Hf Hf O Hf O O Hf O O O O O O O O O Hf Hf Hf Hf Hf Hf Hf O Hf O O O O O Hf Hf Hf Hf O O O Hf O O O Hf O O O Hf O O O O O Hf Hf O O O O Hf O Hf O O Pb Al O O O Al O Pb O Al O Al O O O O O Al Al", "tags": "0010100110000100011111110000010100001110001101101101011001100100011011102112212211121121212121122212121112211112112122112222112222121221121212211111111111111111111", "positions_angstrom": [[4.132, 8.754, 6.149], [2.688, 8.373, 5.447], [0.24, 10.007, 12.583], [7.721, 10.191, 6.51], [10.316, 10.024, 14.132], [3.812, 10.216, 6.757], [1.936, 1.716, 6.268], [4.01, 3.364, 10.257], [4.233, 9.116, 12.252], [5.612, 3.394, 6.861], [0.353, 2.418, 8.357], [10.269, 0.332, 6.864], [8.254, 7.881, 8.685], [9.214, 2.783, 10.526], [8.756, 3.938, 8.12], [3.432, 5.638, 8.568], [9.342, 2.672, 8.951], [1.729, 2.33, 10.665], [2.752, 6.991, 12.367], [6.398, 2.546, 10.864], [4.084, 7.675, 11.608], [6.242, 5.095, 10.347], [8.029, 2.1, 12.811], [1.332, 6.551, 10.215], [0.407, 1.832, 6.819], [3.043, 1.366, 8.537], [9.001, 9.326, 8.667], [4.945, 4.82, 6.438], [0.233, 7.231, 5.769], [0.605, 8.546, 11.953], [9.237, 6.753, 6.207], [3.618, 7.752, 10.052], [8.638, 3.799, 6.493], [2.546, 6.866, 9.192], [3.883, 5.871, 7.012], [1.753, 7.31, 6.295], [1.192, 7.038, 11.759], [6.447, 2.19, 12.445], [3.835, 0.902, 11.12], [9.83, 2.774, 5.992], [2.514, 5.866, 6.117], [5.71, 3.415, 8.465], [10.524, 2.521, 12.683], [1.521, 2.096, 12.246], [7.04, 8.724, 6.291], [5.702, 3.283, 13.34], [1.571, 0.463, 12.479], [8.46, 1.379, 8.473], [5.59, 3.661, 10.026], [9.614, 0.287, 11.657], [4.424, 7.41, 7.037], [9.278, 5.818, 13.295], [5.634, 8.903, 5.487], [6.912, 6.34, 11.136], [9.295, 1.874, 11.854], [9.16, 6.843, 7.83], [8.917, 5.226, 5.78], [3.192, 1.97, 10.062], [7.76, 7.31, 10.118], [3.354, 1.25, 6.969], [6.888, 8.104, 7.813], [0.227, 5.98, 12.491], [7.098, 3.296, 6.196], [4.581, 2.198, 6.457], [8.854, 0.055, 7.623], [2.539, 2.874, 13.197], [5.928, 0.662, 12.614], [1.863, 7.658, 7.914], [7.99, 5.897, 12.256], [5.564, 7.026, 11.788], [4.393, 0.175, 12.474], [8.114, 7.74, 5.544], [9.567, 1.831, 23.104], [5.517, 3.843, 15.278], [8.46, 5.36, 19.516], [6.758, 1.828, 23.154], [9.568, 5.333, 23.102], [8.45, 8.789, 19.255], [1.828, 3.58, 21.342], [4.323, 8.829, 23.105], [5.7, 9.098, 19.153], [3.206, 5.525, 19.478], [2.011, 8.692, 17.776], [0.362, 10.578, 22.731], [5.733, 2.008, 18.805], [4.452, 3.682, 18.977], [4.318, 1.836, 23.1], [2.702, 3.774, 17.749], [8.195, 1.83, 21.631], [5.839, 10.744, 17.085], [4.359, 7.079, 21.145], [3.289, 10.553, 17.316], [9.574, 8.831, 23.105], [8.022, 3.408, 17.79], [6.896, 5.659, 15.696], [4.315, 5.333, 23.106], [6.757, 5.329, 23.155], [4.353, 3.586, 21.145], [7.132, 5.251, 17.946], [5.612, 7.08, 22.731], [7.141, 9.163, 17.686], [2.947, 5.331, 21.629], [9.666, 3.366, 19.01], [9.95, 6.879, 18.991], [4.701, 7.184, 19.132], [7.078, 3.58, 21.342], [0.365, 7.08, 22.726], [0.45, 8.686, 19.089], [8.295, 0.384, 17.544], [8.531, 1.728, 19.603], [10.706, 3.168, 17.231], [9.604, 3.579, 21.148], [5.254, 7.208, 15.897], [1.735, 1.912, 17.64], [8.195, 5.33, 21.631], [4.563, 0.278, 18.962], [9.607, 10.578, 21.147], [1.508, 5.33, 23.152], [3.732, 7.352, 17.332], [9.747, 10.558, 19.0], [1.508, 1.829, 23.158], [6.764, 8.831, 23.156], [7.081, 10.579, 21.339], [5.607, 3.58, 22.729], [6.231, 7.149, 17.776], [4.706, 8.957, 15.346], [7.083, 7.081, 21.344], [5.615, 10.578, 22.729], [1.831, 10.58, 21.343], [4.358, 10.577, 21.148], [1.246, 6.71, 17.606], [9.608, 7.081, 21.145], [1.618, 1.35, 15.51], [2.95, 8.831, 21.631], [2.944, 1.83, 21.632], [3.206, 1.833, 19.393], [5.416, 4.232, 17.298], [1.834, 7.082, 21.337], [8.86, 6.536, 17.302], [0.358, 3.579, 22.731], [0.529, 1.686, 19.228], [8.2, 8.83, 21.632], [1.514, 8.828, 23.154], [3.2, 8.839, 19.463], [1.984, 6.509, 15.082], [4.502, 0.116, 15.85], [7.285, 8.326, 15.874], [5.726, 5.32, 19.457], [6.911, 2.479, 15.784], [2.957, 1.927, 14.554], [0.575, 10.427, 17.291], [9.253, 2.586, 15.199], [4.2, 2.251, 15.723], [0.851, 10.222, 15.511], [1.752, 8.717, 15.707], [1.882, 5.221, 18.357], [0.429, 5.066, 19.294], [9.244, 4.508, 14.19], [9.274, 7.079, 14.313], [4.26, 5.677, 15.044], [3.809, 0.482, 13.991], [8.249, 6.877, 15.67], [7.038, 1.81, 17.48]]}, "run_times": ["melt and quench of 2 cells with the learned potential PET-MAD, 64 runs (163 atoms): 2,264 to 5,360 s each on 4 vCPUs (AMD EPYC, Intel Xeon).", "r²SCAN relaxation, 128 runs (163 atoms): 98 to 851 s each on 16 vCPUs (AMD EPYC, Intel Xeon).", "HSE06 single point, 4 runs (163 atoms): 408 to 839 s each on 16 vCPUs (AMD EPYC, Intel Xeon)."]}